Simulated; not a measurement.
{"formula": "EuMnO3", "space_group": "Pnma", "property": "band gap", "method": {"name": "HSE06, without phonons or spin–orbit coupling", "program": "dft", "known_error": "In our tests HSE06 and r²SCAN disagreed on which magnets are half-metals, as on Co₂MnSi and Co₂FeSi, and we have no test of one spin's gap against measurement."}, "notes": ["HSE06 exaggerates a metal's splitting of the spins, and can make a half-metal of one that really has no such gap, or no moments.", "The calculation keeps the crystal's symmetry, so it could miss a gap that needs orbitals or charges to order, or atoms to pair.", "The remaining notes are on the crystal's structure and ground state.", "r²SCAN can make the volume of a compound of divalent Eu 5% too small. It also binds trivalent Eu too weakly, by about 0.6 eV for each Eu atom beyond its usual error, in our test against measurement.", "r²SCAN+U can choose the wrong magnetic order, or give one to a crystal that really has none."], "caution": "The crystal's structure or ground state is in some doubt; see the notes after the results.", "values": {"band_gap_eV": 0.0, "gap_of_one_spin_eV": 5.19, "sizes_of_the_largest_moments_within_atomic_spheres_μB": {"Eu": 6.08, "Mn": 3.38}}, "structure": {"cell": {"a": 5.463, "b": 7.689, "c": 5.417}, "sites": [["Eu", "4c", 0.037, 0.25, 0.4944], ["Mn", "4a", 0, 0, 0], ["O", "4c", 0.4858, 0.25, 0.5696], ["O", "8d", 0.2091, 0.5359, 0.71]], "relaxed_in": "r²SCAN+U (U = 1.7 eV on Mn)", "starting_structure": "a measured one from the Crystallography Open Database"}, "ground_state": {"method": "r²SCAN+U", "program": "dft", "energy_above_hull_meV_per_atom": 0, "band_gap_eV": 0.0, "magnetic_order": "ferromagnetic"}, "notes_on_the_results": {"notes": ["It is a half-metal in HSE06: the minority spin has a gap of 5.19 eV, with the Fermi level about 3.0 eV above the gap's lower edge.", "In r²SCAN+U it is a half-metal too.", "The remaining notes are on the crystal's structure and ground state.", "Its cell's a ends 7% shorter than in the measured structure from which it began, which is beyond the usual error.", "Its Eu has a moment of about 6 μB, which marks it as trivalent, or nearly so. The real trivalent ion has no moment in its ground state, since its orbital moment, which is left out here, cancels its spin. r²SCAN+U also puts its one empty majority-spin 4f level at or just above the Fermi level, which closes any real gap or makes it far too narrow.", "r²SCAN puts europium's filled 4f states too high, which often closes a gap, and then makes its magnetic order unreliable. In that functional the crystal's electrons nearly fill whole bands, so the real one may well be a semiconductor."]}, "run_times": {"this_property": ["HSE06 single point with band energies, 2 runs (20 atoms, 64 k-points, bands at 8 k-points, spin-polarised): 23 min each on 16 vCPUs (AMD EPYC).", "PBEsol+U single point, 6 runs (20 atoms, 18 k-points, spin-polarised): 10 to 15 s each on 4 vCPUs (AMD EPYC), summing to 79 s.", "PBEsol+U search for the lowest filling of the orbitals (20 atoms, 18 k-points, spin-polarised, light settings): 4.7 min on 4 vCPUs (AMD EPYC).", "Together these used 12 vCPU-hours."]}}